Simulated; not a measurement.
{"formula": "K7AuH5", "space_group": "Cmcm", "property": "orbital make-up of the electronic states", "method": {"name": "r²SCAN+rVV10, with Löwdin's projections of the states", "program": "our DFT code", "known_error": "In our tests on 61 crystals, our DFT code and VASP agreed within 0.05 eV on a centre and 1 point on a share nine times in ten, but another choice of orbitals often changes a share by 10 to 60% of itself, and typically moves a centre by 0.1 eV, or by 0.3 for an early metal's d and 0.7 for a metal's p."}, "notes": ["Our DFT code projects the states on free atoms' orbitals, made orthogonal by Löwdin's method, and our own script averages over energy, so counts and shares are approximate.", "A shell's centre is the mean energy of the middle 80% of its filled states, over all its element's atoms, and its marks are the means around their 10% and 90% points. Its count includes its share of the bonds, so a formally empty shell has one too.", "Energies are from the Fermi level, and states are counted down to −12 eV, or −17 for K 3p. A shell may have gaps between its marks, so its centre is a mean and needn't be a level. Weight in a distant band can pull a mark far out, and the centre too.", "Densities of states are of both spins, and are converged to about 5%, except beside narrow peaks and in dips. Those at the Fermi level are averaged over about 0.1 eV, so beside a steep edge they take in its tail.", "The empty d shell of K isn't projected on, though those of Ca, Sr and Ba are. So the other atoms' figures take in part of that weight, and can read up to about a fifth higher than they would beside one of those three.", "These states are calculated without spin–orbit coupling, which would split Au 5d."], "caution": "Some of these results are doubtful; see the notes after them.", "values": {"filled_shells": {"K 3p": {"electrons_per_atom": 6.0, "centre_eV": -15.97, "lower_mark_eV": -16.1, "upper_mark_eV": -15.8}, "Au 5d": {"electrons_per_atom": 9.9, "centre_eV": -4.42, "lower_mark_eV": -4.5, "upper_mark_eV": -4.3}, "H 1s": {"electrons_per_atom": 1.6, "centre_eV": -3.41, "lower_mark_eV": -4.0, "upper_mark_eV": -3.2}}, "states_at_the_fermi_level_per_eV_per_atom": 0.29, "mean_states_per_eV_per_atom_in_ranges_from_the_fermi_level": {"−1.5 to 0 eV": 0.051, "−0.3 to 0 eV": 0.18, "0 to 0.3 eV": 0.34, "0 to 1.5 eV": 0.25}, "shares_at_the_fermi_level_percent": {"H 1s": 7, "the rest": 93}, "states_at_the_fermi_level_per_eV_per_atom_of_its_element": {"Au 5d": 0.009, "H 1s": 0.052}}, "structure": {"cell": {"a": 4.055, "b": 13.33, "c": 24.941}, "sites": [["K", "4c", 0, 0.4801, 0.25], ["K", "8f", 0, 0.0904, 0.6043], ["K", "8f", 0, 0.177, 0.1633], ["K", "8f", 0, 0.365, 0.5317], ["Au", "4c", 0, 0.7866, 0.25], ["H", "4a", 0, 0, 0], ["H", "8f", 0, 0.2729, 0.0675], ["H", "8f", 0, 0.4574, 0.6328]], "relaxed_in": "r²SCAN+rVV10", "starting_structure": "a calculated one from the Alexandria database"}, "ground_state": {"method": "r²SCAN+rVV10", "program": "our DFT code", "energy_above_hull_meV_per_atom": 56, "magnetic_order": "none"}, "notes_on_the_results": {"notes": ["Within 1.5 eV of the Fermi level the density of states, per eV and atom and averaged over about 0.1 eV, is highest (0.38) at the upper end of that range. Unaveraged, it is under 0.002, as in a gap or a very light band, from about −3.04 to −0.69 eV.", "The rest of the states lies in shells that aren't named, such as most elements' outer s, or in no orbital, as between the atoms. At the Fermi level it is so large that the named shells are a poor description. Most metals' empty p shells aren't projected on, so their neighbours' counts and shares take in part of that weight.", "The remaining notes are on the crystal's structure and ground state.", "The ground state's Fermi level lies about 0.7 eV above a gap of about 2.3 eV, with 2 electrons between them for every 26 atoms."]}, "run_times": {"this_property": ["Our DFT code, r²SCAN+rVV10 single point with density of states (26 atoms, 243 k-points, 867-point k-mesh for the density of states): 3.0 min on 16 vCPUs (Intel Xeon)."]}}